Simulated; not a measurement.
{"formula": "NaAc2US6", "space_group": "R3", "property": "band gap", "method": {"name": "HSE06, without phonons or spin–orbit coupling", "program": "dft", "known_error": "We have no test on such magnets, and in our tests on four magnetic dioxides of actinides HSE06 missed the measured gap by 0.3 eV on average."}, "notes": ["Whether the gap is direct is judged in the zone of the magnetic cell, which is twice as large as the crystal's primitive cell and folds its bands.", "Spin–orbit coupling, which is left out, splits a partly filled f shell, and may change this gap markedly.", "The remaining notes are on the crystal's structure and ground state.", "A partly filled 5f shell has several states in r²SCAN, and a calculation can end in one that is up to 0.1 eV per atom above the lowest, with another gap and another ranking of the magnetic orders.", "The ground state's moments on uranium are the spins alone, without the orbital moments that spin–orbit coupling brings. The real moments on uranium, and their order, may be quite different, or they may vanish.", "r²SCAN puts the filled 5f levels of uranium too high and the empty ones too low, so the real gap may be much wider than r²SCAN's.", "r²SCAN+rVV10 can choose the wrong magnetic order, or give one to a crystal that really has none."], "structure": {"cell": {"a": 7.271, "c": 17.701}, "sites": [["Na", "3a", 0, 0, 0], ["Ac", "3a", 0, 0, 0.221], ["Ac", "3a", 0, 0, 0.7297], ["U", "3a", 0, 0, 0.5079], ["S", "9b", 0.0393, 0.7397, 0.5986], ["S", "9b", 0.0637, 0.33, 0.0993]], "relaxed_in": "r²SCAN+rVV10", "starting_structure": "a calculated one from the Alexandria database"}, "values": {"band_gap_eV": 2.95, "gap_type": "direct", "least_direct_gap_eV": 2.95, "band_gap_with_spin_orbit_eV": null}, "ground_state": {"method": "r²SCAN+rVV10", "program": "dft", "energy_above_hull_meV_per_atom": 90, "band_gap_eV": 1.5, "band_gap_with_spin_orbit_eV": 1.27, "magnetic_order": "antiferromagnetic"}, "notes_on_the_results": {"notes": ["HSE06 with spin–orbit coupling isn't set up here for magnets. The change that the coupling makes in r²SCAN+rVV10 would leave a gap of 2.72 eV, but what it does to this partly filled shell there needn't hold in HSE06.", "The remaining notes are on the crystal's structure and ground state.", "The spins lie 7.2 Å or more apart and hardly couple, so they would be paramagnetic at all but the lowest temperatures."]}, "run_times": {"this_property": ["HSE06 single point with band energies, 2 runs (20 atoms, 16 k-points, bands at 1 k-point, spin-polarised): 4.2 to 6.5 min each on 32 vCPUs (Intel Xeon).", "PBEsol+U single point, 2 runs (20 atoms, 4 k-points, spin-polarised): 17 to 21 s each on 4 vCPUs (Intel Xeon).", "PBEsol+U search for the lowest filling of the orbitals (20 atoms, 4 k-points, spin-polarised, light settings): 35 s on 4 vCPUs (Intel Xeon).", "Together these used 5.8 vCPU-hours."]}}